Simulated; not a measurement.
{"material": "NiSb₂ with Pb on 6 of 16 Sb sites", "family": "alloyed compounds of solder joints and wire bonds", "design": {"compound": "NiSb2", "pad_additive": "none", "pad_percent": 20, "solder_additive": "Pb", "solder_percent": 40}, "formula": "Ni4Sb5Pb3", "started_from": "a measured structure of the plain compound (Acta Chemica Scandinavica A 28, 996, 1974; Crystallography Open Database 9012553)", "space_group_of_that_start": "Pnnm", "method": "r²SCAN, at 0 K, with the cell and atoms relaxed and without spin–orbit coupling", "check_against_measurements": {"summary": "For plain compounds the change of volume passed its check against diffraction, where differences between two missed by 1.6 percentage points (root mean square, 106 crystals), or 2.1 for those of Fe and Co (19). So did an additive's effect on it in alloys without Fe or Co, missing by 0.8 in 10 series. The heat was compared with calorimetry on 52 crystals, and on 11 additions, whose effects it missed by 3.7 kJ for each mole of atoms, against a bar of 2.5, and the energy above rivals is unchecked.", "properties": {"change of volume": {"bar": "missed, with an error in an additive's effect of 1.01 percentage points in alloys with Fe or Co, the only ones that missed, against a bar of 1 and 1.7 for predicting no change", "least_change_taken_as_resolved": "2.2 percentage points"}, "heat of reaction": {"bar": "missed, with an error in a change of 11 kJ for each mole of atoms, against a bar of 8 and 27 for predicting no change", "least_change_taken_as_resolved": "11.1 kJ/mol of atoms"}}}, "warnings": "The compound is in the lowest of the ordered structures that were tried, which isn't always the one that is known, and it may form only when hot or under pressure. Most measured compounds of Cu, Ni, Fe and Co give out more heat than is calculated, so a positive heat needn't mean that one doesn't form. The rivals are the elements and a list of binary compounds, calculated in the same way, with no solid solutions or ternary compounds. Phonons aren't tested.", "volume_change_on_forming_from_the_solid_elements_percent": -10.4, "heat_of_formation_kJ_per_mole_of_atoms": -9.68, "energy_above_its_rivals_kJ_per_mole_of_atoms": 7.32, "rivals_lowest_mixture_by_shares_of_the_atoms": {"Pb": 0.25, "NiSb": 0.5, "NiSb2": 0.25}, "largest_move_of_an_atom_on_relaxing_angstrom": 0.25, "largest_strain_of_the_cells_shape_percent": 6.9, "passes_the_test_of_stability": false, "test_of_stability": "On relaxing, no atom moves by over 0.6 Å and the cell's shape strains by at most 12%. The crystal also lies at most 5 kJ for each mole of atoms above its rivals, or, if the compound without additives already lies above its own rivals, at most 5 kJ more than that.", "volume_cubic_angstrom_per_atom": 21.918, "density_g_per_cm3": 9.25, "structure_before_relaxing": {"cell_angstrom": [[5.2627, 0.0, 0.0], [0.0, 6.4153, 0.0], [0.0, 0.0, 7.7996]], "symbols": ["Ni", "Ni", "Pb", "Pb", "Pb", "Sb", "Ni", "Ni", "Sb", "Sb", "Sb", "Sb"], "fractional_positions": [[0.0, 0.0, 0.5], [0.5, 0.5, 0.75], [0.2189, 0.3593, 0.5], [0.7811, 0.6407, 0.5], [0.7189, 0.1407, 0.75], [0.2811, 0.8593, 0.75], [0.0, 0.0, 0.0], [0.5, 0.5, 0.25], [0.2189, 0.3593, 0.0], [0.7811, 0.6407, 0.0], [0.7189, 0.1407, 0.25], [0.2811, 0.8593, 0.25]]}, "structure_after_relaxing": {"cell_angstrom": [[5.615, 0.056, -0.005], [0.0619, 6.4202, 0.0154], [-0.0063, 0.0189, 7.2968]], "symbols": ["Ni", "Ni", "Pb", "Pb", "Pb", "Sb", "Ni", "Ni", "Sb", "Sb", "Sb", "Sb"], "fractional_positions": [[0.00924, -0.00739, 0.48601], [0.48832, 0.51484, 0.78016], [0.23063, 0.35842, 0.50094], [0.76401, 0.64301, 0.504], [0.71078, 0.14551, 0.74761], [0.27483, 0.86479, 0.74662], [0.00846, -0.00493, 0.01315], [0.50204, 0.49543, 0.21994], [0.1963, 0.35409, 0.00063], [0.80207, 0.645, -0.00014], [0.70792, 0.13722, 0.25082], [0.30533, 0.85404, 0.25027]]}, "additives_sites": "One ordered arrangement, the lowest that the learned potential PET-MAD found on relaxing candidates. It also gave the starting volume.", "unused_percentage": "Where the design's additive is \"none\", nothing is added, and the percentage beside it has no effect.", "run_times": ["search of arrangements with the learned potential PET-MAD (24 atoms): 123 s on 16 vCPUs (AMD EPYC).", "r²SCAN relaxation of the cell, 2 runs (12 atoms): 1,290 to 1,429 s each on 16 vCPUs (AMD EPYC, Intel Xeon).", "r²SCAN bands in the DFT code (12 atoms): 58 s on 16 vCPUs (AMD EPYC)."]}